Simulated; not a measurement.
{"formula": "C14H19ClO", "space_group": "P2_1/m", "property": "relaxed structure and formation energy", "method": {"name": "r²SCAN+rVV10", "program": "dft", "known_error": "On molecular and organic crystals with hydrogen in our tests, none with a Hubbard U, it put 14 formation energies 0.1 eV per atom below their measured enthalpies, and made volumes 5% too small, on average. Its competing phases and elements may have used any of our builds. Put on one zero, their energies agreed within 0.13 meV per atom in nine of ten, but about one magnetic run in fifty ended in another state."}, "notes": ["The hull is built from a list of measured and predicted phases of these elements, in the same method. Most of those were relaxed by a learned potential and then loosely by DFT, which in a few left the potential's cell as it was.", "The formation energy leaves out zero-point energy, which matters with so much hydrogen.", "The cohesive energy is relative to free atoms, and not to free molecules.", "An organic compound can lie far above the hull and still keep, since its bonds change only over high barriers.", "The groups are judged by their atoms' distances, and leave out bonds to metals.", "A label such as C1 counts that element's sites, in the structure's order.", "The formation energy is relative to graphite, H₂ molecules, O₂ molecules and Cl₂ molecules.", "Our list of phases has no other structure of this formula, so none was compared.", "In a crystal of molecules, the gap in r²SCAN+rVV10 was typically 35 to 45% narrower than by G₀W₀ in our tests."], "structure": {"cell": {"a": 8.175, "b": 6.857, "c": 11.128, "beta": 100.64}, "sites": [["C", "2e", 0.0208, 0.25, 0.4925], ["C", "2e", 0.024, 0.25, 0.149], ["C", "2e", 0.1014, 0.25, 0.2832], ["C", "2e", 0.5291, 0.25, 0.811], ["C", "2e", 0.6059, 0.25, 0.9469], ["C", "2e", 0.6082, 0.25, 0.6023], ["C", "2e", 0.6597, 0.25, 0.7296], ["C", "2e", 0.7229, 0.25, 0.525], ["C", "2e", 0.8307, 0.25, 0.7764], ["C", "2e", 0.894, 0.25, 0.5723], ["C", "2e", 0.946, 0.25, 0.6992], ["C", "2e", 0.961, 0.25, 0.3558], ["C", "4f", 0.4202, 0.0668, 0.7826], ["H", "2e", 0.0784, 0.25, 0.7363], ["H", "2e", 0.4765, 0.25, 0.5628], ["H", "2e", 0.5068, 0.25, 1.0006], ["H", "2e", 0.6779, 0.25, 0.4272], ["H", "2e", 0.8756, 0.25, 0.8742], ["H", "4f", 0.0512, 0.6201, 0.8771], ["H", "4f", 0.1198, 0.6226, 0.6677], ["H", "4f", 0.18, 0.1217, 0.3059], ["H", "4f", 0.318, 0.6204, 0.028], ["H", "4f", 0.3267, 0.0637, 0.8414], ["H", "4f", 0.3559, 0.0665, 0.6876], ["H", "4f", 0.4959, 0.5651, 0.8004], ["O", "2e", 0.1695, 0.25, 0.536], ["Cl", "2e", 0.1793, 0.25, 0.0519]], "relaxed_in": "r²SCAN+rVV10", "before_relaxation": {"source": "a measured one from the Crystallography Open Database", "space_group": "P2_1/m", "cell": {"a": 8.247, "b": 7.242, "c": 11.414, "beta": 99.55}, "sites": [["C", "2e", 0.0135, 0.25, 0.4856], ["C", "2e", 0.0198, 0.25, 0.1502], ["C", "2e", 0.0935, 0.25, 0.2801], ["C", "2e", 0.5301, 0.25, 0.8071], ["C", "2e", 0.608, 0.25, 0.9386], ["C", "2e", 0.6087, 0.25, 0.6021], ["C", "2e", 0.6586, 0.25, 0.7244], ["C", "2e", 0.7206, 0.25, 0.5249], ["C", "2e", 0.8277, 0.25, 0.7653], ["C", "2e", 0.8883, 0.25, 0.5661], ["C", "2e", 0.9395, 0.25, 0.6879], ["C", "2e", 0.9572, 0.25, 0.3539], ["C", "4f", 0.4229, 0.0775, 0.7828], ["H", "2e", 0.059, 0.25, 0.719], ["H", "2e", 0.491, 0.25, 0.571], ["H", "2e", 0.527, 0.25, 0.9887], ["H", "2e", 0.685, 0.25, 0.449], ["H", "2e", 0.868, 0.25, 0.848], ["H", "4f", 0.039, 0.643, 0.875], ["H", "4f", 0.11, 0.645, 0.665], ["H", "4f", 0.165, 0.139, 0.2975], ["H", "4f", 0.32, 0.647, 0.041], ["H", "4f", 0.344, 0.078, 0.836], ["H", "4f", 0.367, 0.071, 0.703], ["H", "4f", 0.487, 0.54, 0.794], ["O", "2e", 0.159, 0.25, 0.5256], ["Cl", "2e", 0.1712, 0.25, 0.0548]]}}, "values": {"formation_energy_eV_per_atom": -0.174, "energy_above_hull_meV_per_atom": 111, "cohesive_energy_eV_per_atom": 4.65, "band_gap_eV": 3.24, "gap_is_direct": false, "least_direct_gap_eV": 3.28, "density_g_per_cm3": 1.29, "volume_Å3_per_atom": 8.76, "magnetic_order": "none", "covalent_groups_of_non_metals_per_formula_unit": {"C14H19ClO": 1}, "dimensions_of_bonding": 0, "is_polar": false, "nearest_neighbours_Å": {"C–H": 1.08, "C–O": 1.22, "C–C": 1.38, "C–Cl": 1.81}, "neighbours": {"C1": "1 O at 1.22 Å and 2 C at 1.48 and 1.51 Å", "C2": "2 H at 1.09 Å (109° apart), 1 C at 1.51 Å and 1 Cl at 1.81 Å (C–C–Cl 112°)", "C3 and C12": "2 H at 1.09 to 1.10 Å (105 to 107° apart) and 2 C at 1.51 to 1.52 Å (C–C–C 108 to 114°)", "C4": "4 C (1 at 1.52, 1 at 1.53 and 2 at 1.54 Å)", "C5 and C13": "3 H at 1.09 Å and 1 C at 1.53 to 1.54 Å", "C6, C8, C9 and C11": "1 H at 1.08 to 1.09 Å and 2 C at 1.38 to 1.40 Å (C–C–C 121°)", "C7 and C10": "3 C at 1.40 to 1.52 Å", "H1, H2, H3, H4, H5, H6, H7, H8, H9, H10, H11 and H12": "1 C at 1.08 to 1.10 Å", "O": "1 C at 1.22 Å", "Cl": "1 C at 1.81 Å"}, "lowest_mixture_of_other_formulas": [{"formula": "CH4", "space_group": "I-43m", "share_of_atoms": 0.571, "formation_energy_eV_per_atom": -0.258, "structure_is_from": "the Materials Project"}, {"formula": "C", "share_of_atoms": 0.286}, {"formula": "(H3O)Cl", "space_group": "R3m", "share_of_atoms": 0.143, "formation_energy_eV_per_atom": -0.969, "structure_is_from": "the Materials Project"}], "energy_above_that_mixture_meV_per_atom": 111}, "measured": ["Measured at an unlisted temperature: a = 8.247 Å, b = 7.242 Å, c = 11.414 Å and β = 99.55° (Anilkumar et al., Acta Crystallographica E, 2005; COD 2207070). The relaxed volume is 8.8% smaller. In the measured cell, the relaxed fractional coordinates put every atom but H within 0.14 Å of its measured place, and every H within 0.30 Å. A measured place of H is often rough, above all where it was found with X-rays, which hardly see H and put it too near the atom that it is bonded to."], "notes_on_the_results": {"notes": ["DFT reaches this structure both by itself and after a learned potential has taken the relaxation's first steps. No distortion of lower symmetry was looked for, except any that an order of spins or orbitals brings, so the crystal may be unstable against one.", "Its volume ends 9% smaller than in the measured structure from which it began. The calculation leaves out thermal and zero-point expansion.", "The strongest bonds, judged by their lengths, form separate C₁₄H₁₉OCl groups, and the shortest contact between those is H–H at 2.30 Å. Between atoms other than H it is C–O at 3.35 Å.", "No moments survive from a start with parallel spins.", "The band gap is indirect, from the zone-boundary point k = (0, 0.5, 0.5) to the zone-boundary point k = (0.5, 0, 0). The least direct gap lies at the zone-boundary point k = (0.5, 0, 0). Here k is in the reciprocal axes of the conventional cell."]}, "run_times": {"relaxation_and_ground_state": ["The learned potential PET-MAD, first guess at the structure, which DFT may not use (70 atoms): 40 s on 4 vCPUs (AMD EPYC).", "r²SCAN+rVV10 single point, 2 runs (70 atoms, 18 k-points, spin-polarised): 11 to 12 s each on 16 vCPUs (AMD EPYC).", "r²SCAN+rVV10 relaxation, 5 runs (70 atoms): from 10 s (18 k-points, 2 steps) to 31 s (12 k-points, 9 steps) on 16 vCPUs (AMD EPYC), summing to 1.7 min.", "r²SCAN+rVV10 single point with band energies, 3 runs (70 atoms, 18 k-points): from 9 s (bands at 10 k-points) to 20 s (bands at 45 k-points) on 16 vCPUs (AMD EPYC), summing to 43 s.", "Together these used 47 vCPU-minutes."]}}